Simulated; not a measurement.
{"formula": "HfZrO", "space_group": "P2_1/c", "property": "electric field gradients and quadrupole couplings", "method": {"name": "r²SCAN", "program": "dft", "known_error": "In our tests on 74 crystals, 83 quadrupole couplings of various elements lay typically 10% from the measured ones, and within 25% four times in five, though small ones can be far off."}, "notes": ["The gradients are for atoms at rest. Vzz is the tensor's principal value of largest size. A coupling is the size of eQVzz/h, for the isotope's tabulated quadrupole moment Q (Stone, IAEA, INDC(NDS)-0833, 2021).", "Spin–orbit coupling is left out, which can move the gradients at and beside Hf. In our tests it moved some heavy elements' by next to nothing, and Bi's in Bi₂Se₃ by over half."], "caution": "Some of these results are doubtful; see the notes after them.", "values": {"sites": {"Hf": {"Vzz_1e21_V_per_m2": 5.28, "asymmetry": 0.68, "isotope": "177Hf", "quadrupole_coupling_size_MHz": 430, "highest_NQR_line_MHz": 87.6}, "Zr": {"Vzz_1e21_V_per_m2": 3.37, "asymmetry": 0.67, "isotope": "91Zr", "quadrupole_coupling_size_MHz": 14.3, "highest_NQR_line_MHz": 4.0}, "O": {"Vzz_1e21_V_per_m2": 1.08, "asymmetry": 0.83, "Vzz_axis": "at 46° to its shortest bond (to Hf)", "isotope": "17O", "quadrupole_coupling_size_MHz": 0.667, "highest_NQR_line_MHz": 0.181}}}, "structure": {"cell": {"a": 6.029, "b": 5.729, "c": 6.027, "beta": 116.17}, "sites": [["Hf", "4e", 0.1298, 0.1611, 0.3695], ["Zr", "4e", 0.3687, 0.6588, 0.631], ["O", "4e", 0.244, 0.0021, 0.7456]], "relaxed_in": "r²SCAN", "starting_structure": "a calculated one from the Alexandria database"}, "ground_state": {"method": "r²SCAN", "program": "dft", "energy_above_hull_meV_per_atom": 37, "magnetic_order": "none"}, "notes_on_the_results": {"notes": ["By Löwdin's projections, O's p orbital along the axis of Vzz holds 1.62 electrons, and the two across it 1.64 each on average. These counts move charge from anions to cations, so they compare only between sites with like neighbours, and to about 0.03 electron. In our tests an imbalance of under 0.2 electron followed the gradient poorly.", "At Hf and Zr, a coarser mesh of k-points may change the gradient by up to a quarter, or by 0.04 × 10²¹ V/m² where it is small.", "Where the asymmetry is near 1, Vzz's sign and axis say little.", "The remaining notes are on the crystal's structure and ground state.", "Another structure of this formula, one from Alexandria in space group P2_1/c too but with its atoms arranged differently, lies 14 meV per atom below the crystal."]}, "run_times": {"this_property": ["r²SCAN single point with electric field gradients, 2 runs (12 atoms): 13 s (490 k-points) and 33 s (1,100 k-points) on 16 vCPUs (AMD EPYC).", "r²SCAN single point (12 atoms, 490 k-points): 22 s on 16 vCPUs (AMD EPYC).", "Together these used 18 vCPU-minutes."]}}